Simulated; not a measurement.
{"formula": "Ag3SeF2", "space_group": "Immm", "property": "electric field gradients and quadrupole couplings", "method": {"name": "r²SCAN", "program": "dft", "known_error": "In our tests on 74 crystals, 83 quadrupole couplings of various elements lay typically 10% from the measured ones, and within 25% four times in five, though small ones can be far off."}, "notes": ["The gradients are for atoms at rest. Vzz is the tensor's principal value of largest size. A site's number counts its element's sites in the structure's order."], "caution": "Some of these results are doubtful; see the notes after them.", "structure": {"cell": {"a": 3.452, "b": 5.237, "c": 11.125}, "sites": [["Ag", "2a", 0, 0, 0], ["Ag", "4i", 0, 0, 0.3228], ["Se", "2d", 0.5, 0, 0.5], ["F", "4j", 0.5, 0, 0.1841]], "relaxed_in": "r²SCAN", "starting_structure": "a calculated one from the Alexandria database"}, "values": {"sites": {"Ag1": {"Vzz_1e21_V_per_m2": -8.42, "asymmetry": 0.38, "Vzz_axis": "along b (towards a neighbouring Se)"}, "Ag2": {"Vzz_1e21_V_per_m2": 0.6, "asymmetry": 0.5, "Vzz_axis": "along a"}, "Se": {"Vzz_1e21_V_per_m2": -17.1, "asymmetry": 0.79}, "F": {"Vzz_1e21_V_per_m2": -2.98, "asymmetry": 0.49}}}, "ground_state": {"method": "r²SCAN", "program": "dft", "energy_above_hull_meV_per_atom": 0, "magnetic_order": "none"}, "notes_on_the_results": {"notes": ["By Löwdin's projections, Ag1's d orbitals hold 9.90 electrons, and dxy + dx²−y² − (dxz + dyz)/2 − dz² is +0.06, with z along the axis of Vzz; Ag2's d orbitals hold 9.80 electrons, and dxy + dx²−y² − (dxz + dyz)/2 − dz² is +0.07, with z along the axis of Vzz. These counts move charge from anions to cations, so they compare only between sites with like neighbours, and to about 0.03 electron. A positive imbalance makes Vzz more positive, but uneven p orbitals, which aren't counted, often outweigh it.", "At Se and F, a coarser mesh of k-points may change the gradient by up to a quarter, or by 0.04 × 10²¹ V/m² where it is small."]}, "run_times": {"this_property": ["r²SCAN single point with electric field gradients, 2 runs (6 atoms): 9 s (2,000 k-points) and 14 s (3,840 k-points) on 16 vCPUs (AMD EPYC).", "r²SCAN single point (6 atoms, 960 k-points): 23 s on 4 vCPUs (AMD EPYC).", "Together these used 7.7 vCPU-minutes."]}}